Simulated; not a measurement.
{"formula": "La4MgMn3O12", "space_group": "P-1", "property": "lattice thermal conductivity", "of": {"temperature_K": 300}, "method": {"name": "harmonic phonons by finite displacements in r²SCAN+U", "program": "Our DFT code for the forces and phonopy 4.13 for the interpolation, with our own scripts for the force constants and sums", "known_error": "In our tests of r²SCAN, 11 of 136 crystals with a measured structure had an imaginary mode, and in 7 crystals whose lowest mode was at 20i to 73i cm⁻¹, VASP's lay within 9 cm⁻¹ of it."}, "notes": ["The electrons are smeared by 0.15 eV, which weakens any anomaly that comes from the Fermi surface.", "r²SCAN can invent an imaginary mode in a magnetic metal: in our test it gave a stable ferromagnet (hcp Co) a large one, in two programs.", "The k-points can move a metal's low modes far: in our tests a denser mesh raised one by half in one metal, and made a large imaginary one real in another.", "Wavevectors q are in the reciprocal axes of the conventional cell.", "The remaining notes are on the crystal's structure and ground state.", "r²SCAN+U can choose the wrong magnetic order, or give one to a crystal that really has none."], "caution": "Some of these results are doubtful; see the notes after them.", "values": {"conductivity_W_per_m_K": null}, "structure": {"cell": {"a": 5.533, "b": 5.519, "c": 7.811, "alpha": 90.22, "beta": 90.02, "gamma": 90.09}, "sites": [["La", "2i", 0.0095, 0.4744, 0.7525], ["La", "2i", 0.4977, 0.9762, 0.7525], ["Mg", "1a", 0, 0, 0], ["Mn", "1b", 0, 0, 0.5], ["Mn", "1e", 0.5, 0.5, 0], ["Mn", "1h", 0.5, 0.5, 0.5], ["O", "2i", 0.0662, 0.9891, 0.2603], ["O", "2i", 0.2269, 0.7194, 0.5394], ["O", "2i", 0.233, 0.7153, 0.9648], ["O", "2i", 0.2805, 0.2244, 0.5388], ["O", "2i", 0.286, 0.2302, 0.9646], ["O", "2i", 0.4282, 0.4898, 0.2548]], "relaxed_in": "r²SCAN+U (U = 1.7 eV on Mn)", "starting_structure": "a guess, made by putting other elements into another crystal's structure, and relaxing or resizing it with learned potentials"}, "ground_state": {"method": "r²SCAN+U", "program": "our DFT code", "energy_above_hull_meV_per_atom": 2, "magnetic_order": "ferromagnetic"}, "notes_on_the_results": {"notes": ["No conductivity was calculated, since the Boltzmann equation needs every phonon to be real.", "The imaginary modes weren't calculated again with more k-points, although too few can make one where the bands are steep.", "There are imaginary modes at 3 of the 8 wavevectors that were calculated. The lowest calculated mode is 189i cm⁻¹ at q = (0, 1/2, 0). It has 94% of its kinetic energy on O, and moves the atoms mostly along c. O moves furthest. So the crystal, as calculated, would distort at 0 K, unless zero-point motion prevents it. Heat can make such a structure stable, which harmonic phonons can't show.", "The remaining notes are on the crystal's structure and ground state.", "The crystal comes out as a metal with its U, which suits insulators: a U favours moments, and an order of charges or orbitals that would open a gap can be missed."]}, "run_times": {"this_property": ["Our DFT code, r²SCAN+U single point, 289 runs (spin-polarised): from 37 s (20 atoms, 192 k-points) to 9.6 min (40 atoms, 96 k-points) on 16 vCPUs, summing to 11 h.", "phonopy, phonon spectrum and thermal properties from given force constants (20 atoms): 3 s on 4 vCPUs (AMD EPYC).", "phonopy, phonon density of states from given force constants (20 atoms): 2 s on 4 vCPUs (AMD EPYC).", "Together these used 174 vCPU-hours."]}}